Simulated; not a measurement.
{"formula": "Cd2Ti3O8", "space_group": "C2/m", "property": "orbital make-up of the electronic states", "method": {"name": "r²SCAN, with Löwdin's projections of the states", "program": "our DFT code", "known_error": "In our tests on 61 crystals, our DFT code and VASP agreed within 0.05 eV on a centre and 1 point on a share nine times in ten, but another choice of orbitals often changes a share by 10 to 60% of itself, and typically moves a centre by 0.1 eV, or by 0.3 for an early metal's d and 0.7 for a metal's p."}, "notes": ["Our DFT code projects the states on free atoms' orbitals, made orthogonal by Löwdin's method, and our own script averages over energy, so counts and shares are approximate.", "A shell's centre is the mean energy of the middle 80% of its filled states, over all its element's atoms, and its marks are the means around their 10% and 90% points. Its count includes its share of the bonds, so a formally empty shell has one too.", "What a shell has below the lowest energy that is counted, as in the 2s bands of N, O and F, is left out, so its count can be short.", "In our tests against measurement (in arXiv:1505.05245 and arXiv:2007.11150), r²SCAN put the d states of Zn and Cd 1.6 to 3.2 eV too high.", "Energies are from the valence-band top, and states are counted down to −12 eV, or −17 for Cd 4d. A shell may have gaps between its marks, so its centre is a mean and needn't be a level. Weight in a distant band can pull a mark far out, and the centre too.", "The shares of the highest filled and the lowest empty state are means over any states that are degenerate with them. Those within 0.3 eV can differ, since a flatter band nearby can outweigh that state.", "The rest of the states lies in shells that aren't named, such as most elements' outer s, or in no orbital, as between the atoms. Most metals' empty p shells aren't projected on, so their neighbours' counts and shares take in part of that weight.", "The remaining notes are on the crystal's structure and ground state.", "The gap in r²SCAN is typically 20 to 30% too narrow, by our tests."], "structure": {"cell": {"a": 10.965, "b": 6.047, "c": 5.06, "beta": 111.31}, "sites": [["Cd", "4i", 0.279, 0, 0.8384], ["Ti", "2a", 0, 0, 0], ["Ti", "4h", 0, 0.2664, 0.5], ["O", "4i", 0.1001, 0, 0.4085], ["O", "4i", 0.3963, 0, 0.5521], ["O", "8j", 0.1055, 0.2218, 0.8973]], "relaxed_in": "r²SCAN", "starting_structure": "a calculated one from the Alexandria database"}, "values": {"filled_shells": {"Cd 4d": {"electrons_per_atom": 9.9, "centre_eV": -6.21, "lower_mark_eV": -6.5, "upper_mark_eV": -4.4}, "Ti 3d": {"electrons_per_atom": 1.9, "centre_eV": -3.07, "lower_mark_eV": -4.7, "upper_mark_eV": -1.4}, "O 2p": {"electrons_per_atom": 5.0, "centre_eV": -2.25, "lower_mark_eV": -4.5, "upper_mark_eV": -0.5}}, "shares_within_0.3_eV_of_the_valence_band_top_percent": {"O 2p": 91, "Cd 4d": 5, "Ti 3d": 2, "the rest": 2}, "shares_within_0.3_eV_of_the_conduction_band_bottom_percent": {"Ti 3d": 83, "O 2p": 13, "the rest": 5}, "shares_of_the_highest_filled_state_percent": {"O 2p": 91, "Cd 4d": 6, "Ti 3d": 2, "the rest": 1}, "shares_of_the_lowest_empty_state_percent": {"Ti 3d": 85, "O 2p": 7, "the rest": 7}}, "ground_state": {"method": "r²SCAN", "program": "our DFT code", "energy_above_hull_meV_per_atom": 12, "magnetic_order": "none"}, "run_times": {"this_property": ["Our DFT code, r²SCAN single point with density of states (13 atoms, 150 k-points, 1,452-point k-mesh for the density of states): 14 s on 16 vCPUs (AMD EPYC)."]}}